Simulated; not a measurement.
{"series": "Capture at the levels of Ca_Hf–Nb_Hf in monoclinic HfO₂", "what_changes": "the charge", "about": "These values are gathered from the members' own records, and the series may have further members that aren't given here. A pair of members is compared in the methods that have both. The methods disagree on it if two put it in opposite orders, each by more than any stated margin, and it's otherwise too close to tell if one is within that margin. Signs are counted likewise. A percentage is null where the mean size is within the margin. Agreement between methods doesn't show that they're right.", "quantities": [{"quantity": "the level above the valence band, in eV", "methods_and_checks": ["DFT, in supercells of 120 to 224 sites, with the screened hybrid HSE06, r²SCAN with 1/ε∞ of exact exchange (DD-r²SCAN), the middle-range hybrid HISS and plain r²SCAN. Each has its own band edges and its own curves, along the line between the two charges' minima. A small v is a vacancy. HSE06's levels passed their lab check, missing 55 measured ones, mostly in Si, Ge and GaN, by 0.13 eV on average (10% of the gap), while HISS's and r²SCAN's failed it. HSE06's differences within a host missed by 0.14 eV, nearly their own mean size, its only three in oxides were about 0.4 eV too shallow, and no gate oxide or silicon nitride was checked."], "members": [{"member": "(0/-1)", "note": "0 is never the stable charge.", "HSE06": 0.71, "DD-r²SCAN": 1.21, "HISS": 1.27, "r²SCAN": 0.08}, {"member": "(-1/-2)", "HSE06": 4.29, "DD-r²SCAN": 4.65, "HISS": 4.7, "r²SCAN": 3.63}, {"member": "(-2/-3)", "note": "Its own record has further notes.", "HSE06": 5.06, "DD-r²SCAN": 5.42, "HISS": 5.62, "r²SCAN": 4.27}], "agreement": {"margin": 0.03, "all methods": {"on_each_member's_sign": {"agree": 3, "disagree": 0}, "on_each_pair's_order": {"agree": 3, "disagree": 0}}, "DD-r²SCAN against HSE06": {"on_each_member's_sign": {"agree": 3, "disagree": 0}, "on_each_pair's_order": {"agree": 3, "disagree": 0}, "mean_difference": 0.407, "mean_absolute_difference_as_percent_of_the_mean_size": 12.1, "mean_absolute_difference_in_changes_between_members_as_percent_of_their_mean_size": 3.2}, "HISS against HSE06": {"on_each_member's_sign": {"agree": 3, "disagree": 0}, "on_each_pair's_order": {"agree": 3, "disagree": 0}, "mean_difference": 0.51, "mean_absolute_difference_as_percent_of_the_mean_size": 15.2, "mean_absolute_difference_in_changes_between_members_as_percent_of_their_mean_size": 3.4}, "r²SCAN against HSE06": {"on_each_member's_sign": {"agree": 3, "disagree": 0}, "on_each_pair's_order": {"agree": 3, "disagree": 0}, "mean_difference": -0.693, "mean_absolute_difference_as_percent_of_the_mean_size": 20.7, "mean_absolute_difference_in_changes_between_members_as_percent_of_their_mean_size": 3.7}}}, {"quantity": "the mean of the two charges' relaxation energies, in eV", "methods_and_checks": ["DFT, in supercells of 120 to 224 sites, with the screened hybrid HSE06, r²SCAN with 1/ε∞ of exact exchange (DD-r²SCAN), the middle-range hybrid HISS and plain r²SCAN. Each has its own band edges and its own curves, along the line between the two charges' minima. A small v is a vacancy. These missed their lab check: 20 in HSE06, mostly in GaN, were too large by 0.17 eV on average (53% of their mean), as an offset and not a factor, though changes within a host were good to 28%."], "members": [{"member": "(0/-1)", "note": "0 is never the stable charge. HSE06's, DD-r²SCAN's and r²SCAN's rest on an extended curve.", "HSE06": 1.17, "DD-r²SCAN": 1.32, "HISS": 1.43}, {"member": "(-1/-2)", "HSE06": 0.95, "DD-r²SCAN": 0.99, "HISS": 1.04, "r²SCAN": 0.86}, {"member": "(-2/-3)", "note": "Its own record has further notes.", "HSE06": 0.88, "DD-r²SCAN": 0.94, "HISS": 0.99, "r²SCAN": 0.77}]}, {"quantity": "the classical barrier to capturing an electron, in eV, where the level is in the gap and the curves give one under 2.5", "methods_and_checks": ["DFT, in supercells of 120 to 224 sites, with the screened hybrid HSE06, r²SCAN with 1/ε∞ of exact exchange (DD-r²SCAN), the middle-range hybrid HISS and plain r²SCAN. Each has its own band edges and its own curves, along the line between the two charges' minima. A small v is a vacancy. These missed their lab check: half of 16 in HSE06 were 0.12 to 2.3 eV where the measured activation energy is under 0.09, so a high one doesn't show that the real capture is slow."], "members": [{"member": "(0/-1)", "note": "0 is never the stable charge. HSE06's is over 2.5. r²SCAN's rests on an extended curve."}, {"member": "(-1/-2)", "note": "DD-r²SCAN's and r²SCAN's rest on an extended curve.", "HSE06": 0.07, "r²SCAN": 0.0}, {"member": "(-2/-3)", "note": "Its own record has further notes.", "HSE06": 0.01, "DD-r²SCAN": 0.02, "HISS": 0.0, "r²SCAN": 0.07}]}]}